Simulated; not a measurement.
{"formula": "BiMg2ScO6", "space_group": "R3", "property": "Seebeck coefficient against doping and temperature", "of": {"carriers": "electrons"}, "method": {"name": "Boltzmann equation at a constant relaxation time, on r²SCAN's bands with spin–orbit coupling", "program": "The DFT code and BoltzTraP2 26.3.1", "known_error": "In our only tests with gaps over 1 eV in r²SCAN, on three oxides and TiCoSb, whose gaps reach 2.2 eV, it fell short of all 14 measured coefficients, typically by a third."}, "notes": ["BoltzTraP2 interpolated the bands from 142 k-points that symmetry leaves distinct, and misses further points near the edges by about 3 meV.", "Each mass is that of one parabolic band with as many electrons and the same conductivity or Seebeck coefficient.", "The values without an axis are for grains of all orientations side by side.", "While one sign of carrier conducts, the coefficient depends on how the relaxation time changes with energy, and not on its length. The second set of values has scattering in proportion to the density of states, which in doped crystals missed measurements by more, nearly always falling short, and sometimes had the wrong sign.", "Doping only moves the Fermi level in the static crystal's bands, which is crude at 10²¹ per cm³. Phonon drag and polarons are left out, and whether the crystal can be so doped or so heated isn't calculated.", "The remaining notes are on the crystal's structure and ground state.", "The gap in r²SCAN is typically 20 to 30% too narrow, by our tests."], "caution": "Some of these results are doubtful; see the notes after them.", "structure": {"cell": {"a": 5.294, "c": 14.24}, "sites": [["Bi", "3a", 0, 0, 0], ["Mg", "3a", 0, 0, 0.2075], ["Mg", "3a", 0, 0, 0.7069], ["Sc", "3a", 0, 0, 0.4955], ["O", "9b", 0.034, 0.6692, 0.7683], ["O", "9b", 0.0336, 0.3659, 0.2687]], "relaxed_in": "r²SCAN", "starting_structure": "a calculated one from the Alexandria database"}, "values": {"net_doping_per_cm3": [1e+18, 1e+19, 1e+20, 1e+21], "seebeck_coefficient_microvolt_per_K": {"300 K": [-427, -235, -83, -40], "600 K": [-526, -330, -154, -72], "900 K": [-604, -408, -224, -102]}, "seebeck_coefficient_with_scattering_by_density_of_states_microvolt_per_K": {"300 K": [-370, -182, -42, 56], "600 K": [-460, -265, -89, 39], "900 K": [-526, -329, -142, 9]}, "seebeck_coefficient_by_axis_microvolt_per_K": {"a": {"300 K": [-428, -235, -84, -38], "600 K": [-526, -330, -154, -69], "900 K": [-603, -406, -222, -98]}, "c": {"300 K": [-427, -235, -83, -47], "600 K": [-526, -330, -155, -80], "900 K": [-607, -410, -227, -109]}}, "conductivity_over_relaxation_time_1e18_per_ohm_m_s": {"300 K": [0.043, 0.43, 3.7, 17], "600 K": [0.036, 0.36, 3.2, 15], "900 K": [0.026, 0.25, 2.3, 12]}, "conductivity_over_relaxation_time_by_axis_1e18_per_ohm_m_s": {"a": {"300 K": [0.046, 0.45, 3.9, 18], "600 K": [0.038, 0.38, 3.4, 16], "900 K": [0.027, 0.27, 2.4, 13]}, "c": {"300 K": [0.039, 0.38, 3.3, 16], "600 K": [0.032, 0.32, 2.8, 14], "900 K": [0.023, 0.23, 2.0, 11]}}, "fermi_level_above_the_conduction_band_bottom_eV": {"300 K": [-0.06, 0.0, 0.11, 0.36], "600 K": [-0.19, -0.07, 0.08, 0.31], "900 K": [-0.36, -0.18, 0.02, 0.25]}, "conductivity_mass_in_electron_masses": {"300 K": [0.65, 0.66, 0.76, 1.6], "600 K": [0.77, 0.78, 0.89, 1.9], "900 K": [1.1, 1.1, 1.2, 2.3]}, "seebeck_mass_in_electron_masses": {"300 K": [0.6, 0.6, 0.63, 1.4], "600 K": [0.64, 0.65, 0.69, 1.2], "900 K": [0.79, 0.79, 0.84, 1.2]}, "highest_power_factor_over_relaxation_time_1e10_W_per_m_K2_s": {"300 K": 2.9, "600 K": 7.9, "900 K": 13}, "doping_at_that_power_factor_per_cm3": {"300 K": 4e+19, "600 K": 1e+21, "900 K": 4e+20}, "seebeck_coefficient_at_that_power_factor_microvolt_per_K": {"300 K": -137, "600 K": -72, "900 K": -142}, "with_a_coefficient_of_at_least_100_microvolt_per_K": {"highest_power_factor_over_relaxation_time_1e10_W_per_m_K2_s": {"600 K": 7.6}, "doping_at_that_power_factor_per_cm3": {"600 K": 1e+20}, "seebeck_coefficient_at_that_power_factor_microvolt_per_K": {"600 K": -138}}, "gap_of_these_bands_eV": 2.6}, "ground_state": {"method": "r²SCAN", "program": "dft", "energy_above_hull_meV_per_atom": 5, "magnetic_order": "none"}, "notes_on_the_results": {"notes": ["The bands have a gap of 2.60 eV, against a gap of 2.58 eV without spin–orbit coupling.", "Within 0.3 eV of their bottom, the conduction bands have minima at Γ (one valley).", "The highest power factor is sought among the dopings of 10¹⁷ to 10²¹ per cm³ that give the coefficient the carriers' own sign, and leave the Fermi level within 0.5 eV of the gap. At 600 K it is still rising at one of those limits. At 600 K its coefficient is under 100 μV/K in size, so the carriers' own conduction of heat would leave a poor thermoelectric."]}, "run_times": {"this_property": ["r²SCAN+SOC single point with band energies, 2 runs (10 atoms, 98 k-points): 14 s (bands at 60 k-points) and 18 s (bands at 115 k-points) on 16 vCPUs.", "r²SCAN+SOC single point with band energies (10 atoms, 98 k-points, bands at 3 k-points): 21 s on 4 vCPUs (Intel Xeon).", "BoltzTraP2, band interpolation and Boltzmann transport (10 atoms, 20 bands, 142 irreducible k-points): 16 s on 4 vCPUs (AMD EPYC).", "BoltzTraP2, band interpolation and search for valleys (10 atoms, 20 bands, 142 irreducible k-points): 5 s on 4 vCPUs (AMD EPYC).", "Together these used 11 vCPU-minutes."]}}